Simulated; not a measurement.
{"formula": "Sc0.5Zr0.5Al3", "space_group": "Pm-3m", "property": "random alloy", "of": {"alloy": "Sc1-xZrxAl3", "x": 0.5}, "method": {"name": "r²SCAN on a special quasirandom cell of 64 atoms, at 0 K and without the entropy of mixing", "program": "The DFT code, and icet 4.0 for the arrangement", "known_error": "We have no test on such alloys, and in our tests on eight alloys of two metals, the mixing energy missed the measured or fitted one by 17 meV per atom on average, and by 48 in Cu–Au."}, "notes": ["Neither end member was found to have moments, and the cell was calculated without spin.", "The distances are means over each shared site's 12 nearest atoms.", "The formation energy is relative to hcp Sc (ferromagnetic in r²SCAN, unlike the real metal; the moments lower that metal by about 40 meV per Sc atom), ω-Zr (lower in r²SCAN than its usual form) and fcc Al."], "values": {"mixing_energy_meV_per_atom": -8.0, "interaction_parameter_eV_per_shared_site": -0.127, "formation_energy_eV_per_atom": -0.499, "density_g_per_cm3": 3.63, "volume_Å3_per_atom": 17.04, "volume_above_vegards_law_percent": -0.1, "mean_nearest_neighbour_distances_Å": {"Sc–Al": 2.88, "Zr–Al": 2.89}}, "structure": {"cell": {"a": 4.085}, "sites": [[{"Sc": 0.5, "Zr": 0.5}, "1a", 0, 0, 0], ["Al", "3c", 0, 0.5, 0.5]], "relaxed_in": "r²SCAN", "starting_structure": "one between the relaxed ScAl3 and ZrAl3, both begun in the structure of ScAl3, which is a calculated one from the Materials Project"}, "ground_state": {"method": "r²SCAN", "program": "dft", "energy_above_hull_meV_per_atom": 4}, "notes_on_the_results": {"notes": ["Among measured and predicted phases the hull is of ScAl3 (Pm-3m) and ZrAl3 (I4/mmm), and lies 12 meV per atom below the end members in this structure, from which the mixing energy is taken.", "The mixing energy takes the end members on the cell's own k-points, and would be −7.9 meV per atom with them on their usual meshes. In our tests on small cells of metals, the k-points left errors of up to 4 meV per atom in the mixing energy.", "The structure is the supercell's average, in ScAl3's symmetry, and the atoms lie up to 0.02 Å from its sites. A learned potential took the relaxation's first steps, and DFT finished it."]}, "run_times": {"this_property": ["r²SCAN single point, 13 runs: from 3 s (4 atoms, 500 k-points, spin-polarised, light settings) to 10 s (4 atoms, 128 k-points, spin-polarised) on 4 vCPUs, summing to 77 s.", "r²SCAN single point (64 atoms, 108 k-points): 2.4 min on 16 vCPUs (AMD EPYC).", "r²SCAN relaxation, 4 runs (4 atoms): from 4 s (9×9×9 k-mesh, 4 steps) to 11 s (3,456 k-points, 4 steps) on 4 vCPUs, summing to 31 s.", "r²SCAN relaxation (64 atoms, 60 k-points, 4 steps): 2.5 min on 16 vCPUs (AMD EPYC).", "r²SCAN single point with band energies, 2 runs (4 atoms, 686 k-points, bands at 140 k-points): 4 to 7 s each on 4 vCPUs (AMD EPYC).", "The learned potential PET-MAD, first guess at the structure, which DFT may not use (4 atoms): 11 s on 4 vCPUs (AMD EPYC).", "The learned potential PET-MAD, relaxations of the shaken end members, with the choice of their supercell (64 atoms): 28 s on 4 vCPUs (Intel Xeon).", "icet and the learned potential PET-MAD, search for a special quasirandom structure, and its relaxation to start DFT from (64 atoms): 24 s on 4 vCPUs (Intel Xeon).", "Together these used 90 vCPU-minutes.", "Its runs, timed or not, include those on its pure end members."]}}